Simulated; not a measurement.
{"property": "adsorption energy", "adsorbate": "SiH2", "adsorbate_name": "silylene", "adsorbate_formula": "H2Si", "surface": "bare NiSi(010), in the setting Pnma, whose b is the shortest axis", "series": ["Adsorption of SiHx on bare NiSi(010), in the setting Pnma, whose b is the shortest axis, changing the number of H", "Adsorption of SiH2 on bare silicides and aluminides, changing the compound"], "definition": "The energy of the slab with one adsorbate, less those of the relaxed clean slab and the free adsorbate, so that a negative one means binding. It has no zero-point, thermal or spin–orbit term.", "method": "Plane-wave PAW DFT, with a dipole correction and Gaussian smearing of 0.2 eV, extrapolated to none. r²SCAN+rVV10 relaxed the slabs at a cutoff of 570 eV with a shifted 2×2 mesh, and their energies are single points with a shifted 3×3 mesh. rev-vdW-DF2, vdW-DF2 and RPBE each relaxed the lowest structure and its references again, with no search of its own (so a looser form may be lower in it) and with the slab scaled to its own lattice, at 510 eV (570 for vdW-DF2). The free adsorbate is in a box, at Γ with 0.01 eV of smearing. The DFT code's cutoffs are the middle of a smooth edge, and its single points have its search for lower electronic states. The slab's runs have no spin.", "slab": "The slab was cut from the bulk crystal, with 5 atomic layers. The lowest 2 are held at the bulk's places. Its cell has 40 Ni and 40 Si, and one adsorbate on one side, which is 0.89 per nm².", "search": "The learned potential PET-MAD with D3 and another learned potential proposed poses from 208 starts and 24 further moves. DFT took a few steps in 13 trials, and went on to relax 6. The search was for the whole molecule, and didn't look for its reactions, whose products may lie much lower. Starts were put in contact, so a barrier may lie between the gas and a structure here.", "known_errors": "This sort of face wasn't checked against measurements. On others r²SCAN+rVV10 mostly bound small adsorbates too strongly, with mean errors of 23% for atoms, radicals and CO on bare metals, 31% for other molecules there and 41% on bare conducting compounds. Against the RPA on its own structures, on Cu, Ru, Mo and TiN, r²SCAN+rVV10 bound molecules more strongly by 0.42 eV on average (44%, in 38 cases), and atoms and radicals by 0.45 eV (12%, in 17). rev-vdW-DF2 did so by 21% and 13%. In 70 random cases, two searches that were at least as thorough as this one differed by over 0.05 eV in five (by up to 1.2 eV, or about 50%), and in a sixth only one of them found a minimum with the molecule whole. So a lower structure is missed in a few per cent or more. In 25 cases, 1.3 to 2 times the area moved the energy by 0.02 eV on average (1%), and 0.19 at most. On ten metallic faces two more held layers moved CO's and O's energies by 0.06 eV on average (2%), and by 0.13 at most.", "notes": ["This five-layer slab takes a (1×2) distortion of up to 0.5 Å, which is calculated and not a measured one, and an adsorbate can change it.", "The energies here count from a higher, metastable form."], "doubts": ["Some of these results are doubtful; see the notes after them."], "adsorption_energy_eV": {"r²SCAN+rVV10": -4.1, "rev-vdW-DF2": -3.6, "vdW-DF2": -2.7, "RPBE": -3.09}, "agreement": "The 4 functionals agree on the sign. They span 1.40 eV, or 34% of r²SCAN+rVV10's value.", "lower_product_from_another_start": {"about": "So in r²SCAN+rVV10 the whole adsorbate is at best metastable. The barrier to this wasn't calculated and may be high, and other products may lie lower.", "binding": "It is split into SiH (bonded to the surface's Ni and Si) and H (bonded to the surface's Ni). Within the adsorbate 1 Si–H bond opened. Within the slab 2 Ni–Si and 1 Si–Si bonds opened and 2 Si–Si bonds formed.", "energy_from_the_same_zero_eV": {"r²SCAN+rVV10": -4.55, "rev-vdW-DF2": null, "vdW-DF2": -2.46, "RPBE": -3.48}, "why_null": {"rev-vdW-DF2": "In that functional the slab distorted far from the adsorbate, so its energy isn't that of binding alone."}}, "in_r²SCAN+rVV10": {"geometry": {"about": "A bond here is a distance within 0.4 Å of the sum of two covalent radii, or 0.3 Å with H.", "binding": "Its Si is bonded to 2 Ni and 1 Si of the surface; 1 of its H is bonded to 1 Ni of the surface. Within the slab 5 Ni–Si bonds opened and 1 Ni–Si bond formed.", "bonds_to_the_surface": {"adsorbate Si (which had bonds to 2 H) to surface Ni": {"ang": [2.27, 2.27], "bond_index_ICOBI": [0.3, 0.47]}, "adsorbate H (which had bonds to 1 Si) to surface Ni": {"ang": [1.63], "bond_index_ICOBI": [0.19]}, "adsorbate Si (which had bonds to 2 H) to surface Si": {"ang": [2.39], "bond_index_ICOBI": [0.84]}}, "height_of_its_lowest_Si_over_the_outermost_Ni_and_Si_ang": 1.29, "its_most_changed_bonds_free_and_adsorbed_ang": {"Si–H": [[1.523, 1.662], [1.523, 1.492]]}, "angles_free_and_adsorbed_deg": {"at its bonded Si": [[90.8], [98.5]]}, "largest_move_in_the_slab_but_for_H_ang": {"Si": 1.02}, "shortest_distance_to_its_periodic_images_ang": 8.13}, "parts_of_the_energy_eV": {"straining_the_slab": 1.24, "straining_the_adsorbate": 0.17, "joining_the_two_in_those_shapes": -5.51}, "rVV10's_term_within_the_whole_eV": -0.21, "bader_charges_e": {"net_on_the_adsorbate's_atoms": 0.16, "at_its_closest_bonds_before_and_after": {"adsorbate H (which had bonds to 1 Si)": [-0.7, -0.56], "surface Ni": [-0.28, -0.35], "adsorbate Si (which had bonds to 2 H)": [1.39, 1.38], "surface Si": [0.3, 0.09]}}, "dipole_of_the_free_adsorbate_debye": 0.19, "work_function_clean_and_covered_eV": [4.81, 4.89], "d_band_centre_of_the_clean_site_from_the_fermi_level_eV": {"Ni": -1.93}, "vibrations": {"about": "Harmonic and unscaled. The slab is fixed but for atoms bonded to the adsorbate (unless 6.5 or more times as heavy as their partner), so some modes are partly the slab's. The zero-point change is with all of it fixed. The adsorbed list has only modes with over 12% of their kinetic energy on the adsorbate. Modes against the surface are rough, and those under 100 cm⁻¹ aren't listed.", "free_per_cm": [2041, 2038, 1010], "adsorbed_per_cm": [2152, 1524, 1224, 653, 578, 460, 427, 345, 278, 223, 174, 144, 134], "change_of_zero_point_energy_on_adsorption_eV": 0.14}, "other_relaxed_structures": [{"binding": "Its Si is bonded to 1 Ni and 2 Si of the surface; 1 of its H is bonded to 1 Ni of the surface. Within the slab 1 Ni–Si bond opened.", "closest_bonds": ["adsorbate Si (which had bonds to 2 H) to surface Si, 2.29 Å", "adsorbate H (which had bonds to 1 Si) to surface Ni, 1.67 Å"], "energy_from_the_same_zero_eV": -4.1}], "structure": {"about": "In Å, from the slab's nearest atom, with z along the outward normal.", "cell_ang": [[10.179, 0.0, 0.0], [0.0, 11.095, 0.0], [0.0, 0.0, 24.0]], "adsorbate": ["Si 1.69 1.06 1.09", "H 0.07 0.84 1.40", "H 2.20 1.01 2.49"], "nearest_atoms_of_the_slab": ["Ni 0.00 0.00 0.00", "Ni 2.54 -0.51 -0.33", "Si 1.46 3.28 0.23", "Si 3.38 1.18 -1.61", "Si -1.34 1.02 -1.61", "Ni -2.52 -0.49 -0.34", "Si -0.81 -2.13 -0.22", "Si 0.91 -0.79 -1.85", "Ni 4.99 0.29 -0.31", "Ni 0.14 2.74 -1.80", "Si -0.73 4.21 -0.11", "Ni 2.64 3.39 -1.80", "Si 4.27 4.20 -0.12"]}}, "as_the_other_functionals_relaxed_it": {"rev-vdW-DF2": {"lattice_longer_by_percent": 0.9, "binding": "Its Si is bonded to 2 Ni and 1 Si of the surface; 1 of its H is bonded to 1 Ni of the surface. Within the slab 1 Si–Si and 2 Ni–Si bonds opened and 1 Ni–Si and 1 Si–Si bonds formed.", "bond_from_its_Si_to_Ni_ang": 2.27, "clean_slab's_largest_move_from_r²SCAN+rVV10's_scaled_one_ang": 0.5}, "vdW-DF2": {"lattice_longer_by_percent": 4.0, "binding": "Its Si is bonded to 2 Ni and 1 Si of the surface; 1 of its H is bonded to 1 Ni of the surface. Within the slab 2 Ni–Si bonds opened and 1 Ni–Si and 1 Si–Si bonds formed.", "bond_from_its_Si_to_Ni_ang": 2.31, "clean_slab's_largest_move_from_r²SCAN+rVV10's_scaled_one_ang": 0.5}, "RPBE": {"lattice_longer_by_percent": 1.8, "bond_from_its_Si_to_Ni_ang": 2.31}}, "orbital_levels_from_the_vacuum_eV": {"about": "An empty level within 1.2 eV of the vacuum is left out.", "r²SCAN+rVV10": {"free_adsorbate": {"highest_filled": -6.02, "lowest_empty": -3.78}}}, "notes_on_the_results": {"doubts": ["In vdW-DF2 the adsorbate moved the slab otherwise than in r²SCAN+rVV10, by up to 0.8 Å."]}, "runs_below": "They are those on the slab with its adsorbate, and any that ran out of memory. The references' had like inputs, and are left out with their warnings. The first steps were stopped after six on purpose, which the DFT code can call a failure.", "run_times": ["relaxations with a learned potential, and not DFT (83 atoms): 21 s on one shared H100.", "search for poses with the learned potential PET-MAD-S 1.6.0 and D3 (83 atoms): 366 s on 16 vCPUs (Intel Xeon).", "r²SCAN+rVV10 first steps from several poses in the DFT code, 4 runs (83 atoms): 277 to 1,180 s each on 8 vCPUs (AMD EPYC, Intel Xeon).", "r²SCAN+rVV10 relaxation, 5 runs (83 atoms): 67 to 549 s each on 8 vCPUs (AMD EPYC, Intel Xeon).", "r²SCAN+rVV10 forces at displaced structures, for vibrations, in the DFT code, 2 runs (83 atoms): 3,581 to 4,385 s each on 8 vCPUs (Intel Xeon).", "r²SCAN+rVV10 single point, 4 runs (83 atoms): 321 to 1,253 s each on 8 vCPUs (AMD EPYC, Intel Xeon).", "rev-vdW-DF2 relaxation, 2 runs (83 atoms): 131 to 228 s each on 8 vCPUs (AMD EPYC, Intel Xeon).", "rev-vdW-DF2 single point, 2 runs (83 atoms): 71 to 72 s each on 8 vCPUs (AMD EPYC).", "vdW-DF2 relaxation, 2 runs (83 atoms): 170 to 179 s each on 8 vCPUs (AMD EPYC).", "vdW-DF2 single point, 2 runs (83 atoms): 112 to 267 s each on 8 vCPUs (Intel Xeon).", "RPBE relaxation, 2 runs (83 atoms): 73 to 127 s each on 8 vCPUs (AMD EPYC).", "RPBE single point, 2 runs (83 atoms): 77 to 131 s each on 8 vCPUs (AMD EPYC, Intel Xeon)."]}